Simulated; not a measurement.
{"title": "Co-reactant's ligand exchange, on hydroxylated monoclinic ZrO₂(-111), with 4.5 bridging OH per nm²: first ZrCp(NMe₂)₃ binds at O–H and loses NMe₂ as HNMe₂; then the grafted group loses NMe₂ as HNMe₂ to another O–H; and in this step H₂O replaces the grafted group's NMe₂ with OH, releasing HNMe₂", "sort": "co-reactant's ligand exchange", "process": "Steps of this sort occur in a co-reactant's half-cycle of atomic layer deposition. These molecules and this surface are one of many combinations that were calculated for comparison, and need not be a working process.", "equation": "(O)₂Zr(C₅H₅)(NMe₂)* + H₂O → (O)₂Zr(C₅H₅)(OH)* + HNMe₂", "notation": "A star marks what is bound to the surface. The atoms before a grafted atom count the surface's hydrogens that its ligands have taken, and it may be bonded to more. Cp is cyclopentadienyl and NMe₂ is dimethylamido.", "surface": "hydroxylated monoclinic ZrO₂(-111), with 4.5 bridging OH per nm², carrying the product of O–H* + ZrCp(NMe₂)₃ → O–Zr(C₅H₅)(NMe₂)₂* + HNMe₂, and then of O–H* + O–Zr(C₅H₅)(NMe₂)₂* → (O)₂Zr(C₅H₅)(NMe₂)* + HNMe₂. Its Zr atom is bonded to three O of the face's own", "molecules": ["ZrCp(NMe₂)₃, (cyclopentadienyl)tris(dimethylamido)zirconium", "H₂O, water", "HNMe₂, dimethylamine"], "series": [{"series": "on several surfaces: first ZrCp(NMe₂)₃ binds at X–H and loses NMe₂ as HNMe₂; then the grafted group loses NMe₂ as HNMe₂ to another X–H; and in this step H₂O replaces the grafted group's NMe₂ with OH, releasing HNMe₂", "what_changes": "the surface", "here": "hydroxylated monoclinic ZrO₂(-111), with 4.5 bridging OH per nm²"}, {"series": "on hydroxylated monoclinic ZrO₂(-111), with 4.5 bridging OH per nm²: first a precursor of Zr binds at O–H and loses NMe₂ as HNMe₂; then the grafted group loses NMe₂ as HNMe₂ to another O–H; and in this step H₂O replaces the grafted group's NMe₂ with OH, releasing HNMe₂", "what_changes": "the rest of the precursor", "here": "ZrCp(NMe₂)₃"}, {"series": "on hydroxylated monoclinic ZrO₂(-111), with 4.5 bridging OH per nm²: H₂O replaces one NMe₂ of grafted ZrCp(NMe₂)₃", "what_changes": "the number of ligands lost to the surface before", "here": 2}], "method": {"slab": "The slab was cut from the bulk crystal, with 3 trilayers, of which the lowest is held. Water was split on it, at places that were sought with the learned potential PET-MAD and ranked in r²SCAN+rVV10. Its back has the same ending, which is held too. The cell has r²SCAN+rVV10's own lattice constants. Every OH bridges two Zr, whereas half of those on the like face of HfO₂ are terminal, so the two differ in their sites as well as their cation. For this record DFT relaxed all but the 45 held atoms of the slab's 144 (Zr₃₇C₇H₂₁NO₇₈), in a periodic cell of 11.97 by 12.18 Å at 114° (1.33 nm²) that is 27.5 Å high.", "dft": "Plane-wave PAW DFT in our DFT code, with a cutoff of 540 eV (around which the plane waves fade out), the Γ point alone, Gaussian smearing of 0.01 eV and a dipole correction. Each gas is one molecule in a box, at the same cutoff. Structures were converged on r²SCAN+rVV10's own forces, to 0.03 eV/Å unless a doubt says otherwise, by our optimiser, in which a learned potential only chooses the next point. Each energy is then a single point with a search for lower electronic states, magnetic ones included. The values in HSE06-D3(BJ), rev-vdW-DF2, RPBE and ωB97M-V are such single points on r²SCAN+rVV10's structures, and not those methods' own minima or saddles. RPBE has no dispersion term, so can put a state that dispersion binds, as it does a large adsorbed molecule, far too high.", "search": "Paths were searched with the potential PET-MAD (PET-MAD-S 1.6, learned from r²SCAN without spin), with D3(BJ) added. From 3 choices of reacting atoms it relaxed 190 poses with the bonds half made, tried to climb from 22 of them to saddles, and drove the bonds from 20 other starts, and found 26 paths, repeats included. The choices were of these sorts: at the grafted Zr, with the molecule's hydrogen going straight to the NMe₂; at the grafted Zr, with the molecule's proton passed on by an OH bonded to two Zr. A second learned potential made 133 further searches for saddles and relaxed 200 poses of the adsorbed gas. The path that is given began as the second potential's proposal. 7 of the lowest paths were then tried in DFT. The record gives one that runs downhill from the gas if there is one, and otherwise the lowest, preferring those without side reactions. Each saddle has a negative curvature in DFT, and was followed down on both sides. A lower path, or another reaction altogether, may exist. Any barrier between the gas and the path's start wasn't searched for in DFT.", "zero_point_terms": "They are harmonic, from the vibrations of 18 atoms at and around the reacting bonds, with all the others held. Each is for r²SCAN+rVV10's own states, and needn't suit a method whose value is between others.", "warnings": "The optimiser's points go through the program's interface for dynamics, which can warn of a trajectory's energy whenever the search jumps to an unrelated structure. A real change of electronic state at a given structure shows against its single point, and is then listed as a doubt."}, "known_errors": ["This sort of step missed our check against measurements. Against 4 measured apparent activation energies, of silanes with silica's OH and of water with Al–CH₃, with zero-point terms added, r²SCAN+rVV10 was off by 0.27 eV on average (31% of their mean size), and too low in 2. On the same structures the error was 0.26 eV (30%) in HSE06-D3(BJ), 0.28 eV (33%) in rev-vdW-DF2, 0.48 eV (56%) in RPBE. Of 5 differences over 0.3 eV between those cases, r²SCAN+rVV10 had the right sign in 3, and was off by 0.45 eV (55%) on average. One reference was measured in supercritical CO₂, and one is our slope through two measured rates. No barrier of a metal precursor, or on a nitride, was checked. As a rough test of energies, one molecule's ligand exchanges in r²SCAN+rVV10 released this share of a whole cycle's measured heat, which includes the film's condensation: 72% for Al₂O₃.", "In 97 random steps of this kind, searched with one potential, a second search with twice the tries found a path more than 0.1 eV lower, or one with no barrier, in 16, where barriers averaged 0.9 eV. Three slower ones hadn't ended, and neither search can find a mechanism that wasn't among its routes.", "On our structures, mostly of non-metals, VASP's single points repeated 133 of r²SCAN+rVV10's barriers to 0.008 eV on average (1% of their mean size), and 159 reaction energies to 0.012 eV (1%). A finer k-mesh moved such values by under 0.01 eV on average (under 1%), and by 0.17 eV at most.", "Energies are electronic ones, extrapolated to no smearing, with no zero-point, thermal or entropy terms and no spin–orbit coupling. They hold for this slab and coverage, and the slab's size wasn't varied for this case."], "reacting_bonds": {"site_and_mechanism": "at the grafted Zr, with the molecule's proton passed on by an OH bonded to two Zr", "bonds_to_form": ["Zr125–O145", "H146–O118", "H124–N137"], "bonds_to_break": ["O145–H146", "O118–H124"], "bonds_free_to_break_or_stay": ["Zr100–N137", "Zr125–N137"]}, "outcome": "Two saddles were found on the path. The path's largest rise is from the path's end to the products apart.", "values": [{"quantity": "barrier", "definition": "The energy of saddle 2 less that of the path's start. It's the path's largest rise from a minimum to a later saddle.", "eV": {"r²SCAN+rVV10": 0.81, "HSE06-D3(BJ)": 0.83, "rev-vdW-DF2": 0.77, "RPBE": 0.45, "ωB97M-V": 0.8}, "agreement": "The slab's 4 methods with dispersion span 0.06 eV, or 7% of r²SCAN+rVV10's value.", "zero_point_term_to_add_eV": {"r²SCAN+rVV10": -0.02}}, {"quantity": "saddle's energy from the gas", "definition": "The energy of saddle 2 less that of the reactants apart. It's negative where the saddle lies below the gas's level.", "eV": {"r²SCAN+rVV10": -0.36, "HSE06-D3(BJ)": -0.32, "rev-vdW-DF2": -0.23, "RPBE": 0.0, "ωB97M-V": -0.32}, "agreement": "The slab's 4 methods with dispersion agree on the sign, and span 0.13 eV, or 36% of r²SCAN+rVV10's value.", "zero_point_term_to_add_eV": {"r²SCAN+rVV10": 0.07}}, {"quantity": "reverse barrier", "definition": "The energy of saddle 2 less that of the path's end. It's the largest such rise on the way back from the path's end.", "eV": {"r²SCAN+rVV10": 1.35, "HSE06-D3(BJ)": 1.4, "rev-vdW-DF2": 1.32, "RPBE": 1.3, "ωB97M-V": 1.39}, "agreement": "The slab's 4 methods with dispersion span 0.08 eV, or 6% of r²SCAN+rVV10's value.", "zero_point_term_to_add_eV": {"r²SCAN+rVV10": -0.09}}, {"quantity": "largest rise", "definition": "Each method's own largest rise from one state to a later one, between the reactants and the products, among the states that it calculated. In r²SCAN+rVV10 it's from the path's end to the products apart.", "eV": {"r²SCAN+rVV10": 1.33, "HSE06-D3(BJ)": 1.37, "rev-vdW-DF2": 1.17, "RPBE": 0.45, "ωB97M-V": 1.41}, "agreement": "The slab's 4 methods with dispersion span 0.24 eV, or 18% of r²SCAN+rVV10's value.", "zero_point_term_to_add_eV": {"r²SCAN+rVV10": -0.12}}, {"quantity": "adsorption energy", "definition": "The energy of the path's start less that of the reactants apart. It's negative where the gas binds. The value includes a change of the surface's own, in which Zr105–O118 parted. Only places near the reacting sites were searched.", "eV": {"r²SCAN+rVV10": -1.17, "HSE06-D3(BJ)": -1.16, "rev-vdW-DF2": -1.0, "RPBE": -0.45, "ωB97M-V": -1.12}, "agreement": "The slab's 4 methods with dispersion agree on the sign, and span 0.17 eV, or 15% of r²SCAN+rVV10's value. RPBE, without dispersion, has the same sign as r²SCAN+rVV10.", "zero_point_term_to_add_eV": {"r²SCAN+rVV10": 0.09}}, {"quantity": "reaction energy", "definition": "The energy of the products apart less that of the reactants apart. It's negative where the step releases energy. The surface after was relaxed from this path's end, and may not be in its lowest form.", "eV": {"r²SCAN+rVV10": -0.38, "HSE06-D3(BJ)": -0.35, "rev-vdW-DF2": -0.37, "RPBE": -1.26, "ωB97M-V": -0.3}, "agreement": "The slab's 4 methods with dispersion agree on the sign, and span 0.08 eV, or 21% of r²SCAN+rVV10's value. RPBE, without dispersion, has the same sign as r²SCAN+rVV10.", "zero_point_term_to_add_eV": {"r²SCAN+rVV10": 0.04}}, {"quantity": "reaction energy to the lowest product found", "definition": "The same equation's energy, to the lowest product of a separate search over sites and conformers, which a learned potential proposed and DFT relaxed. No path to that product was calculated. This case's series take this value. Its route or site, before it relaxed: at the grafted Zr, with the molecule's hydrogen going straight to the NMe₂. In it Zr100 is bonded to O94, O79, O109, O107, O145, O113 and O89; O145 is bonded to H147, Zr125 and Zr100.", "eV": {"r²SCAN+rVV10": -0.66, "HSE06-D3(BJ)": -0.57, "rev-vdW-DF2": -0.63, "RPBE": -1.26, "ωB97M-V": -0.59}, "agreement": "The slab's 4 methods with dispersion agree on the sign, and span 0.09 eV, or 14% of r²SCAN+rVV10's value. RPBE, without dispersion, has the same sign as r²SCAN+rVV10."}, {"quantity": "reaction energy before anything leaves", "definition": "The energy of the path's end less that of the reactants apart.", "eV": {"r²SCAN+rVV10": -1.71, "HSE06-D3(BJ)": -1.73, "rev-vdW-DF2": -1.55, "RPBE": -1.3, "ωB97M-V": -1.71}, "agreement": "The slab's 4 methods with dispersion agree on the sign, and span 0.18 eV, or 11% of r²SCAN+rVV10's value. RPBE, without dispersion, has the same sign as r²SCAN+rVV10.", "zero_point_term_to_add_eV": {"r²SCAN+rVV10": 0.16}}, {"quantity": "desorption energy of what leaves", "definition": "The energy of the products apart less that of the path's end. It includes the surface's relaxation afterwards, and no barrier to it was searched for.", "eV": {"r²SCAN+rVV10": 1.33, "HSE06-D3(BJ)": 1.37, "rev-vdW-DF2": 1.17, "RPBE": 0.04, "ωB97M-V": 1.41}, "agreement": "The slab's 4 methods with dispersion agree on the sign, and span 0.24 eV, or 18% of r²SCAN+rVV10's value. RPBE, without dispersion, has the same sign as r²SCAN+rVV10.", "zero_point_term_to_add_eV": {"r²SCAN+rVV10": -0.12}}], "rate_constants": {"about": "log₁₀ of rates in s⁻¹ over one saddle at one site, by harmonic transition-state theory. Each takes its method's energies, and r²SCAN+rVV10's quantum vibrations of the atoms that the zero-point terms cover, with those under 50 cm⁻¹ raised to that. The spread is that of the methods with dispersion. It isn't the whole error, since tunnelling, other paths, anharmonic motion and the other atoms' entropy are left out. None is given where a barrier is too low for the theory, or from a molecule that the method binds by under 3kT. They haven't been checked against measurements, and aren't rates of growth or etching.", "tables": [{"of": "From the gas over saddle 2. It's for a free site and an ideal gas at 1 Torr, and holds while adsorbed molecules mostly desorb again. None is given where they would mostly fill the site.", "rates": [{"celsius": 200, "log10_per_second": {"r²SCAN+rVV10": null, "HSE06-D3(BJ)": null, "rev-vdW-DF2": 4.2, "RPBE": 1.7, "ωB97M-V": null}}, {"celsius": 300, "log10_per_second": {"r²SCAN+rVV10": 5.0, "HSE06-D3(BJ)": 4.7, "rev-vdW-DF2": 3.9, "RPBE": 1.8, "ωB97M-V": 4.6}, "spread_in_decades": 1.1}, {"celsius": 400, "log10_per_second": {"r²SCAN+rVV10": 4.6, "HSE06-D3(BJ)": 4.4, "rev-vdW-DF2": 3.7, "RPBE": 1.9, "ωB97M-V": 4.3}, "spread_in_decades": 0.9}]}, {"of": "From the path's start over saddle 2. The molecule can desorb instead, so this doesn't rank gases by how readily they react. Another stretch of the step rises by more than this barrier, so the whole step can be slower.", "rates": [{"celsius": 100, "log10_per_second": {"r²SCAN+rVV10": 2.3, "HSE06-D3(BJ)": 2.0, "rev-vdW-DF2": 2.8, "RPBE": 7.2, "ωB97M-V": 2.5}, "spread_in_decades": 0.8}, {"celsius": 200, "log10_per_second": {"r²SCAN+rVV10": 4.6, "HSE06-D3(BJ)": 4.4, "rev-vdW-DF2": 5.1, "RPBE": 8.5, "ωB97M-V": 4.8}, "spread_in_decades": 0.7}, {"celsius": 300, "log10_per_second": {"r²SCAN+rVV10": 6.2, "HSE06-D3(BJ)": 6.0, "rev-vdW-DF2": 6.5, "RPBE": 9.4, "ωB97M-V": 6.3}, "spread_in_decades": 0.5}, {"celsius": 400, "log10_per_second": {"r²SCAN+rVV10": 7.3, "HSE06-D3(BJ)": 7.1, "rev-vdW-DF2": 7.6, "RPBE": 10.0, "ωB97M-V": 7.4}, "spread_in_decades": 0.5}]}, {"of": "Backwards from the path's end over saddle 2. The molecule can desorb instead, so this doesn't rank gases by how readily they react.", "rates": [{"celsius": 100, "log10_per_second": {"r²SCAN+rVV10": -4.1, "HSE06-D3(BJ)": -4.8, "rev-vdW-DF2": -3.7, "RPBE": null, "ωB97M-V": -4.7}, "spread_in_decades": 1.1}, {"celsius": 200, "log10_per_second": {"r²SCAN+rVV10": -0.4, "HSE06-D3(BJ)": -1.0, "rev-vdW-DF2": -0.1, "RPBE": null, "ωB97M-V": -0.9}, "spread_in_decades": 0.9}, {"celsius": 300, "log10_per_second": {"r²SCAN+rVV10": 2.0, "HSE06-D3(BJ)": 1.5, "rev-vdW-DF2": 2.3, "RPBE": null, "ωB97M-V": 1.6}, "spread_in_decades": 0.8}, {"celsius": 400, "log10_per_second": {"r²SCAN+rVV10": 3.7, "HSE06-D3(BJ)": 3.3, "rev-vdW-DF2": 4.0, "RPBE": null, "ωB97M-V": 3.4}, "spread_in_decades": 0.7}]}]}, "states": {"about": "All of these are r²SCAN+rVV10's, unless a key names another method. An atom's number is its place in the cell, and a bonded neighbour is any atom within about 1.3 times the sum of the covalent radii, which at a saddle can be a mere contact. Energies count from the surface before the step, with any arriving gas far away. An imaginary wavenumber is from DFT's curvature along a direction that the optimiser's model gave, so its size is a lower limit. Stiff vibrations are the harmonic ones above 1300 cm⁻¹, of the atoms around the reacting bonds alone. A slab's gap and edges are those of the whole thin slab at its k-points, surface states and underside included, so they aren't the material's own. Where a molecule has no bound empty level, its LUMO is a state of its box. The dipole is the whole cell's, and is positive where its positive end is on top.", "in_order": [{"state": "the surface before the step", "is": "a minimum", "lengths_Å": {"H124–N137": 3.84, "O118–H124": 0.96, "Zr100–N137": 2.39, "Zr125–N137": 2.31}, "bonded_neighbours_Å": {"Zr100": "O94 2.07, O79 2.12, O107 2.13, O109 2.20, O113 2.24, O89 2.27, N137 2.39", "O118": "H124 0.96, Zr98 2.19, Zr105 2.41", "H124": "O118 0.96", "Zr125": "O119 1.91, O115 2.10, O113 2.27, N137 2.31, C128 2.54, C127 2.55, C129 2.56, C126 2.59, C130 2.60", "N137": "C136 1.47, C138 1.47, Zr125 2.31, Zr100 2.39"}, "bader_charges_e": {"Zr100": 2.66, "O118": -1.26, "H124": 0.55, "Zr125": 2.43, "N137": -1.24}, "gap_eV": {"r²SCAN+rVV10": 3.42, "HSE06-D3(BJ)": 4.45}, "band_edges_from_the_vacuum_eV": {"r²SCAN+rVV10": {"highest_filled": -5.55, "lowest_empty": -2.12}, "HSE06-D3(BJ)": {"highest_filled": -6.15, "lowest_empty": -1.7}}, "dipole_e_Å": 0.0}, {"state": "the arriving gas", "is": "a molecule of H₂O", "lengths_Å": {"O145–H146": 0.96}, "stiff_vibrations_per_cm": [1642, 3811, 3913], "bonded_neighbours_Å": {"O145": "H146 0.96, H147 0.96", "H146": "O145 0.96"}, "bader_charges_e": {"O145": -1.13, "H146": 0.57}, "homo_lumo_gap_eV": {"r²SCAN+rVV10": 7.22, "HSE06-D3(BJ)": 7.97}}, {"state": "the path's start", "is": "a minimum", "energy_eV": -1.17, "lengths_Å": {"Zr125–O145": 4.09, "H146–O118": 1.46, "H124–N137": 2.68, "O145–H146": 1.04, "O118–H124": 0.96, "Zr100–N137": 2.4, "Zr125–N137": 2.3}, "bonded_neighbours_Å": {"Zr100": "O94 2.07, O79 2.11, O107 2.15, O109 2.18, O113 2.22, O89 2.26, N137 2.40", "O118": "H124 0.96, Zr98 2.08", "H124": "O118 0.96", "Zr125": "O119 1.91, O115 2.08, O113 2.34, N137 2.30, C127 2.53, C128 2.56, C126 2.56, C130 2.59, C129 2.59", "N137": "C136 1.47, C138 1.48, Zr125 2.30, Zr100 2.40", "O145": "H147 0.97, H146 1.04, Zr105 2.27", "H146": "O145 1.04"}, "bader_charges_e": {"Zr100": 2.66, "O118": -1.25, "H124": 0.57, "Zr125": 2.43, "N137": -1.24, "O145": -1.25, "H146": 0.65, "sum over the atoms from the gas": 0.0}, "gap_eV": {"r²SCAN+rVV10": 3.52, "HSE06-D3(BJ)": 4.54}, "dipole_e_Å": -0.02, "other_bonds_since_the_reactants": "Zr105–O145 formed, and Zr105–O118 parted"}, {"state": "saddle 1", "is": "a saddle", "energy_eV": -0.56, "lengths_Å": {"Zr125–O145": 2.57, "H146–O118": 0.98, "H124–N137": 3.84, "O145–H146": 2.13, "O118–H124": 0.97, "Zr100–N137": 2.5, "Zr125–N137": 2.34}, "angles_deg": {"H146–O145–Zr125": 152, "N137–Zr125–O145": 164, "O145–H146–O118": 151, "H124–O118–H146": 108, "O118–H124–N137": 115, "Zr100–N137–H124": 68, "Zr125–N137–H124": 165}, "imaginary_wavenumber_per_cm": 36, "bonded_neighbours_Å": {"Zr100": "O113 2.07, O79 2.12, O94 2.12, O107 2.18, O89 2.25, O109 2.26, N137 2.50", "O118": "H124 0.97, H146 0.98, Zr98 2.37", "H124": "O118 0.97", "Zr125": "O119 1.91, O115 2.01, O145 2.57, N137 2.34, C127 2.56, C126 2.58, C130 2.62, C128 2.63, C129 2.65", "N137": "C136 1.47, C138 1.47, Zr125 2.34, Zr100 2.50", "O145": "H147 0.96, Zr105 2.11, Zr125 2.57", "H146": "O118 0.98"}, "bader_charges_e": {"Zr100": 2.67, "O118": -1.23, "H124": 0.61, "Zr125": 2.46, "N137": -1.22, "O145": -1.27, "H146": 0.63}, "gap_eV": {"r²SCAN+rVV10": 3.45, "HSE06-D3(BJ)": 4.42}, "dipole_e_Å": 0.0, "other_bonds_since_the_reactants": "Zr105–O145 formed, and Zr105–O118 and O113–Zr125 parted"}, {"state": "intermediate 1", "is": "a minimum", "energy_eV": -0.56, "lengths_Å": {"Zr125–O145": 2.47, "H146–O118": 0.97, "H124–N137": 3.87, "O145–H146": 2.23, "O118–H124": 0.97, "Zr100–N137": 2.5, "Zr125–N137": 2.35}, "other_bonds_since_the_reactants": "Zr105–O145 formed, and Zr105–O118 and O113–Zr125 parted"}, {"state": "saddle 2", "is": "a saddle", "energy_eV": -0.36, "lengths_Å": {"Zr125–O145": 2.19, "H146–O118": 0.97, "H124–N137": 3.09, "O145–H146": 2.46, "O118–H124": 0.97, "Zr100–N137": 2.23, "Zr125–N137": 3.22}, "angles_deg": {"H146–O145–Zr125": 144, "N137–Zr125–O145": 166, "O145–H146–O118": 140, "H124–O118–H146": 110, "O118–H124–N137": 121, "Zr100–N137–H124": 84, "Zr125–N137–H124": 167}, "imaginary_wavenumber_per_cm": 59, "bonded_neighbours_Å": {"Zr100": "O113 2.08, O94 2.13, O107 2.18, O79 2.22, O89 2.26, O109 2.29, N137 2.23", "O118": "H146 0.97, H124 0.97, Zr98 2.34", "H124": "O118 0.97", "Zr125": "O119 1.90, O115 1.98, O145 2.19, C129 2.56, C130 2.57, C127 2.60, C126 2.60, C128 2.60", "N137": "C136 1.46, C138 1.46, Zr100 2.23", "O145": "H147 0.96, Zr125 2.19, Zr105 2.20", "H146": "O118 0.97"}, "bader_charges_e": {"Zr100": 2.66, "O118": -1.23, "H124": 0.61, "Zr125": 2.46, "N137": -1.21, "O145": -1.28, "H146": 0.63}, "gap_eV": {"r²SCAN+rVV10": 2.81, "HSE06-D3(BJ)": 3.72}, "dipole_e_Å": 0.1, "other_bonds_since_the_reactants": "Zr105–O145 formed, and Zr105–O118 and O113–Zr125 parted"}, {"state": "the path's end", "is": "a minimum", "energy_eV": -1.71, "lengths_Å": {"Zr125–O145": 2.06, "H146–O118": 0.96, "H124–N137": 1.03, "O145–H146": 2.54, "O118–H124": 1.79, "Zr100–N137": 2.46, "Zr125–N137": 4.54}, "bonded_neighbours_Å": {"Zr100": "O94 2.07, O79 2.09, O113 2.10, O107 2.18, O109 2.24, O89 2.26, N137 2.46", "O118": "H146 0.96, Zr98 2.08", "H124": "N137 1.03", "Zr125": "O119 1.91, O115 1.95, O145 2.06, C129 2.56, C130 2.57, C128 2.58, C127 2.61, C126 2.61", "N137": "H124 1.03, C138 1.47, C136 1.47, Zr100 2.46", "O145": "H147 0.97, Zr125 2.06, Zr105 2.26", "H146": "O118 0.96"}, "bader_charges_e": {"Zr100": 2.67, "O118": -1.26, "H124": 0.46, "Zr125": 2.47, "N137": -1.14, "O145": -1.31, "H146": 0.57}, "gap_eV": {"r²SCAN+rVV10": 4.16, "HSE06-D3(BJ)": 5.07}, "dipole_e_Å": 0.23, "other_bonds_since_the_reactants": "Zr105–O145 formed, and Zr105–O118 and O113–Zr125 parted"}, {"state": "the surface after the step", "is": "a minimum", "lengths_Å": {"Zr125–O145": 2.08, "H146–O118": 0.96, "O145–H146": 2.57}, "stiff_vibrations_per_cm": [3757, 3816], "bonded_neighbours_Å": {"Zr100": "O79 1.99, O94 2.06, O113 2.10, O107 2.16, O109 2.21, O89 2.24", "O118": "H146 0.96, Zr98 2.06", "Zr125": "O119 1.91, O115 1.96, O145 2.08, C130 2.55, C129 2.55, C128 2.56, C127 2.57, C126 2.57", "O145": "H147 0.97, Zr125 2.08, Zr105 2.29", "H146": "O118 0.96"}, "bader_charges_e": {"Zr100": 2.65, "O118": -1.25, "Zr125": 2.47, "O145": -1.3, "H146": 0.56}, "gap_eV": {"r²SCAN+rVV10": 4.05, "HSE06-D3(BJ)": 4.98}, "band_edges_from_the_vacuum_eV": {"r²SCAN+rVV10": {"highest_filled": -6.0, "lowest_empty": -1.95}, "HSE06-D3(BJ)": {"highest_filled": -6.52, "lowest_empty": -1.54}}, "dipole_e_Å": 0.14, "other_bonds_since_the_reactants": "Zr105–O145 formed, and Zr105–O118 and O113–Zr125 parted"}, {"state": "the leaving gas", "is": "a molecule of C₂H₇N", "lengths_Å": {"H124–N137": 1.01}, "bonded_neighbours_Å": {"H124": "N137 1.01", "N137": "H124 1.01, C136 1.45, C138 1.45"}, "bader_charges_e": {"H124": 0.34, "N137": -1.03}, "homo_lumo_gap_eV": {"r²SCAN+rVV10": 5.14, "HSE06-D3(BJ)": 5.59}}]}, "structures": {"about": "Positions in Å of the reacting groups and the atoms that hold them, with the vacuum along +z. The slab is periodic in its plane, so two bonded atoms may be printed a cell apart. The minima and saddles are r²SCAN+rVV10's.", "the path's start": "O79 5.21 10.32 12.46; O89 3.18 11.19 13.70; O94 7.21 11.33 14.29; Zr98 8.35 9.44 14.35; Zr100 5.23 10.77 14.53; Zr105 -0.53 10.94 14.78; O107 4.88 12.86 14.87; O109 6.32 8.88 14.63; O113 3.79 9.25 15.27; O118 8.48 9.97 16.36; H124 7.76 10.52 16.71; Zr125 2.80 10.62 16.89; C136 5.67 11.82 17.66; N137 5.10 10.69 16.92; C138 5.58 9.42 17.51; H139 5.52 11.71 18.74; H140 6.74 11.96 17.48; H141 5.18 12.74 17.33; H142 6.50 9.04 17.05; H143 5.78 9.53 18.58; H144 4.83 8.62 17.42; O145 10.70 10.93 16.93; H146 9.78 10.45 16.82; H147 10.44 11.85 17.02", "saddle 1": "O79 5.24 10.36 12.50; O89 3.16 11.19 13.72; O94 7.22 11.33 14.39; Zr98 8.36 9.45 14.31; Zr100 5.19 10.75 14.58; Zr105 -0.54 10.97 14.75; O107 4.81 12.86 14.91; O109 6.48 8.90 14.82; O113 4.03 9.07 14.90; O118 8.68 10.32 16.50; H124 8.21 11.12 16.74; Zr125 2.10 11.15 17.20; C136 5.22 11.84 17.53; N137 4.39 10.77 16.95; C138 4.85 9.50 17.54; H139 5.37 11.71 18.61; H140 6.22 11.88 17.08; H141 4.77 12.82 17.36; H142 5.86 9.23 17.19; H143 4.90 9.55 18.63; H144 4.18 8.68 17.27; O145 11.53 11.25 16.85; H146 9.59 10.38 16.85; H147 11.12 12.11 17.03", "saddle 2": "O79 5.22 10.34 12.48; O89 3.16 11.20 13.74; O94 7.21 11.33 14.39; Zr98 8.33 9.45 14.30; Zr100 5.18 10.76 14.66; Zr105 -0.57 10.96 14.72; O107 4.80 12.89 14.96; O109 6.46 8.87 14.76; O113 3.99 9.09 14.98; O118 8.59 10.20 16.50; H124 8.05 10.91 16.88; Zr125 1.79 11.17 17.19; C136 5.60 11.83 17.57; N137 4.97 10.72 16.87; C138 5.31 9.48 17.56; H139 5.65 11.67 18.65; H140 6.64 12.03 17.24; H141 5.06 12.76 17.38; H142 6.36 9.18 17.42; H143 5.14 9.55 18.64; H144 4.68 8.66 17.20; O145 11.61 11.39 16.87; H146 9.46 10.19 16.92; H147 11.14 12.23 17.01", "the path's end": "O79 5.20 10.31 12.47; O89 3.16 11.20 13.73; O94 7.19 11.34 14.13; Zr98 8.35 9.47 14.32; Zr100 5.23 10.76 14.51; Zr105 -0.64 10.93 14.72; O107 4.81 12.85 14.96; O109 6.43 8.88 14.66; O113 3.99 9.18 15.12; O118 8.64 10.41 16.15; H124 6.98 10.81 16.69; Zr125 1.45 11.19 17.21; C136 5.62 11.96 17.68; N137 5.96 10.78 16.86; C138 5.73 9.52 17.60; H139 5.94 11.81 18.72; H140 6.15 12.81 17.27; H141 4.55 12.16 17.64; H142 6.27 8.72 17.10; H143 6.10 9.60 18.63; H144 4.67 9.28 17.62; O145 11.40 11.47 16.91; H146 9.31 10.04 16.73; H147 10.81 12.24 16.85"}, "run_times": ["search for the lowest product with the learned potential PET-MAD and D3(BJ), 3 runs (147 to 164 atoms): 636 to 847 s each on 16 vCPUs (AMD EPYC, Intel Xeon).", "first guesses at the step's saddles with the learned potential PET-MAD and D3(BJ), 3 runs (147 to 164 atoms): 485 to 680 s each on 16 vCPUs (AMD EPYC, Intel Xeon).", "relaxations with a learned potential, and not DFT, 4 runs (137 to 154 atoms): 22 to 50 s each on one shared H100.", "checks of the proposed structures with the learned potential PET-MAD and D3(BJ), 4 runs (147 to 164 atoms): 65 to 286 s each on 8 vCPUs (AMD EPYC, Intel Xeon).", "r²SCAN+rVV10 relaxation in our DFT code, with the learned potential PET-MAD choosing the steps, 21 runs (126 to 154 atoms): 38 to 236 s each on 16 vCPUs (AMD EPYC, Intel Xeon).", "r²SCAN+rVV10 single point in our DFT code, with a search for lower electronic states, 26 runs (126 to 154 atoms): 76 to 437 s each on 16 vCPUs (AMD EPYC, Intel Xeon, Intel Xeon Platinum 8488C).", "r²SCAN+rVV10 relaxation of a molecule in our DFT code, with the learned potential PET-MAD choosing the steps (38 atoms): 38 s on 16 vCPUs (AMD EPYC).", "r²SCAN+rVV10 single point of a molecule in our DFT code, with a search for lower electronic states (38 atoms): 39 s on 16 vCPUs (AMD EPYC).", "search for the step's paths with the learned potential PET-MAD and D3(BJ) (147 atoms): 6,325 s on 16 vCPUs (AMD EPYC).", "searches for saddles and their ends with a learned potential, and not DFT, 3 runs (147 atoms): 19 to 506 s each on one shared H100.", "turning groups about their bonds, with no energies: 3 s on 4 vCPUs (AMD EPYC).", "r²SCAN+rVV10 relaxation of a molecule in our DFT code, with the learned potential PET-MAD choosing the steps, 3 runs (3 to 10 atoms): 12 to 78 s each on 8 vCPUs (AMD EPYC, Intel Xeon).", "r²SCAN+rVV10 single point of a molecule in our DFT code, with a search for lower electronic states, 3 runs (3 to 10 atoms): 15 to 56 s each on 8 vCPUs (AMD EPYC, Intel Xeon).", "r²SCAN+rVV10 search for saddles and their ends in our DFT code, with the learned potential PET-MAD choosing the steps (147 atoms): 2,226 s on 16 vCPUs (AMD EPYC).", "rev-vdW-DF2 single point in our DFT code, with a search for lower electronic states, 2 runs (137 to 144 atoms): 60 to 103 s each on 16 vCPUs (AMD EPYC, Intel Xeon).", "RPBE single point in our DFT code, with a search for lower electronic states, 2 runs (137 to 144 atoms): 49 to 57 s each on 16 vCPUs (AMD EPYC, Intel Xeon).", "HSE06-D3(BJ) single point in our DFT code, with a search for lower electronic states, 2 runs (137 to 144 atoms): 19 to 32 s each on one H100.", "ωB97M-V single point in our DFT code, with a search for lower electronic states, 2 runs (137 to 144 atoms): 38 to 40 s each on one H100.", "rev-vdW-DF2 single point of a molecule in our DFT code, with a search for lower electronic states, 2 runs (3 to 10 atoms): 11 to 19 s each on 8 vCPUs (AMD EPYC, Intel Xeon).", "RPBE single point of a molecule in our DFT code, with a search for lower electronic states, 2 runs (3 to 10 atoms): 6 to 10 s each on 8 vCPUs (AMD EPYC, Intel Xeon).", "HSE06-D3(BJ) single point of a molecule in our DFT code, with a search for lower electronic states, 2 runs (3 to 10 atoms): 12 to 20 s each on 8 vCPUs (AMD EPYC, Intel Xeon).", "ωB97M-V single point of a molecule in our DFT code, with a search for lower electronic states, 2 runs (3 to 10 atoms): 34 to 65 s each on 8 vCPUs (AMD EPYC, Intel Xeon).", "rev-vdW-DF2 single points on 5 structures in our DFT code, with a search for lower electronic states (147 atoms): 274 s on 16 vCPUs (AMD EPYC).", "RPBE single points on 5 structures in our DFT code, with a search for lower electronic states (147 atoms): 301 s on 16 vCPUs (AMD EPYC).", "HSE06-D3(BJ) single points on 5 structures in our DFT code, with a search for lower electronic states (147 atoms): 91 s on one H100.", "ωB97M-V single points on 5 structures in our DFT code, with a search for lower electronic states (147 atoms): 263 s on one H100.", "r²SCAN+rVV10 force constants by finite differences in our DFT code, 6 runs (137 to 147 atoms): 820 to 2,103 s each on 16 vCPUs (AMD EPYC, Intel Xeon, Intel Xeon 6975P-C).", "r²SCAN+rVV10 force constants by finite differences in our DFT code, 2 runs (3 to 10 atoms): 35 to 240 s each on 8 vCPUs (AMD EPYC, Intel Xeon)."]}